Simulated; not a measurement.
{"formula": "SrGeN2", "space_group": "C2/c", "property": "electric field gradients and quadrupole couplings", "method": {"name": "r²SCAN", "program": "dft", "known_error": "In our tests on 74 crystals, 83 quadrupole couplings of various elements lay typically 10% from the measured ones, and within 25% four times in five, though small ones can be far off."}, "notes": ["The gradients are for atoms at rest. Vzz is the tensor's principal value of largest size. A coupling is the size of eQVzz/h, for the isotope's tabulated quadrupole moment Q (Stone, IAEA, INDC(NDS)-0833, 2021). A site's number counts its element's sites in the structure's order.", "The remaining notes are on the crystal's structure and ground state.", "The gap in r²SCAN is typically 20 to 30% too narrow, by our tests."], "caution": "Some of these results are doubtful; see the notes after them.", "structure": {"cell": {"a": 8.771, "b": 8.771, "c": 11.951, "beta": 100.59}, "sites": [["Sr", "8f", 0.0338, 0.1877, 0.3852], ["Sr", "8f", 0.2149, 0.4383, 0.1084], ["Ge", "8f", 0.1009, 0.1883, 0.6584], ["Ge", "8f", 0.1466, 0.4359, 0.8416], ["N", "4e", 0, 0.4404, 0.25], ["N", "4e", 0, 0.9353, 0.25], ["N", "8f", 0.0458, 0.3121, 0.9361], ["N", "8f", 0.2046, 0.0627, 0.5689], ["N", "8f", 0.2476, 0.3119, 0.7504]], "relaxed_in": "r²SCAN", "starting_structure": "a calculated one from the Alexandria database"}, "values": {"sites": {"Sr1": {"Vzz_1e21_V_per_m2": -4.94, "asymmetry": 0.8, "isotope": "87Sr", "quadrupole_coupling_size_MHz": 36.4, "highest_NQR_line_MHz": 5.74}, "Sr2": {"Vzz_1e21_V_per_m2": -6.88, "asymmetry": 0.51, "isotope": "87Sr", "quadrupole_coupling_size_MHz": 50.7, "highest_NQR_line_MHz": 8.28}, "Ge1": {"Vzz_1e21_V_per_m2": -0.99, "asymmetry": 0.35, "isotope": "73Ge", "quadrupole_coupling_size_MHz": 4.7, "highest_NQR_line_MHz": 0.775}, "Ge2": {"Vzz_1e21_V_per_m2": -1.47, "asymmetry": 0.43, "isotope": "73Ge", "quadrupole_coupling_size_MHz": 6.96, "highest_NQR_line_MHz": 1.14}, "N1": {"Vzz_1e21_V_per_m2": 4.24, "asymmetry": 0.91, "Vzz_axis": "at 35° to its shortest bond (to Ge)", "isotope": "14N", "quadrupole_coupling_size_MHz": 2.1, "highest_NQR_line_MHz": 2.05}, "N2": {"Vzz_1e21_V_per_m2": 4.24, "asymmetry": 0.91, "Vzz_axis": "at 35° to its shortest bond (to Ge)", "isotope": "14N", "quadrupole_coupling_size_MHz": 2.1, "highest_NQR_line_MHz": 2.05}, "N3": {"Vzz_1e21_V_per_m2": 4.65, "asymmetry": 0.7, "Vzz_axis": "at 37° to its shortest bond (to Ge)", "isotope": "14N", "quadrupole_coupling_size_MHz": 2.3, "highest_NQR_line_MHz": 2.12}, "N4": {"Vzz_1e21_V_per_m2": 4.86, "asymmetry": 0.62, "Vzz_axis": "at 35° to its shortest bond (to Ge)", "isotope": "14N", "quadrupole_coupling_size_MHz": 2.4, "highest_NQR_line_MHz": 2.17}, "N5": {"Vzz_1e21_V_per_m2": 4.24, "asymmetry": 0.91, "Vzz_axis": "at 35° to its shortest bond (to Ge)", "isotope": "14N", "quadrupole_coupling_size_MHz": 2.1, "highest_NQR_line_MHz": 2.05}}}, "ground_state": {"method": "r²SCAN", "program": "dft", "energy_above_hull_meV_per_atom": 0, "magnetic_order": "none"}, "notes_on_the_results": {"notes": ["By Löwdin's projections, N2's p orbital along the axis of Vzz holds 1.31 electrons, and the two across it 1.52 each on average; N3's p orbital along the axis of Vzz holds 1.30 electrons, and the two across it 1.52 each on average; N4's p orbital along the axis of Vzz holds 1.29 electrons, and the two across it 1.52 each on average. These counts move charge from anions to cations, so they compare only between sites with like neighbours, and to about 0.03 electron. In our tests such counts followed large changes of a gradient, but not always those of about 10%.", "Where the asymmetry is near 1, Vzz's sign and axis say little.", "The remaining notes are on the crystal's structure and ground state.", "Learned potentials relaxed some other structures of this formula and put them higher, and DFT didn't calculate them, so one may still be lower."]}, "run_times": {"this_property": ["r²SCAN single point with electric field gradients (32 atoms, 100 k-points): 20 s on 16 vCPUs (AMD EPYC).", "r²SCAN single point (32 atoms, 100 k-points): 15 s on 16 vCPUs (AMD EPYC).", "Together these used 9.3 vCPU-minutes."]}}